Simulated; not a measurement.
{"formula": "LiBa2Ag3Sb4", "space_group": "P-4m2", "property": "relaxed structure and formation energy", "method": {"name": "r²SCAN+rVV10", "program": "dft"}, "notes": ["A learned potential took the relaxation's first steps, and DFT finished it. No distortion of lower symmetry was looked for, except any that an order of spins or orbitals brings, so the crystal may be unstable against one.", "The values with spin–orbit coupling rest on a further run, with no atom moved. All the others leave it out.", "The hull is built from a list of measured and predicted phases of these elements, in the same method. Most of those were relaxed by a learned potential and then loosely by DFT, which in a few left the potential's cell as it was.", "In our tests the cohesive energies of 22 transition metals missed by 0.4 eV per atom on average, and a compound carries its elements' errors in proportion.", "The states at the Fermi level are averaged over about 0.1 eV.", "A label such as Ag1 counts that element's sites, in the structure's order.", "The formation energy is relative to bcc Li, bcc Ba, fcc Ag and rhombohedral Sb.", "Our list of phases has no other structure of this formula, so none was compared."], "values": {"formation_energy_eV_per_atom": -0.673, "energy_above_hull_meV_per_atom": 5, "cohesive_energy_eV_per_atom": 3.35, "band_gap_eV": 0.0, "states_at_fermi_level_per_eV_per_atom": 0.31, "unenhanced_sommerfeld_coefficient_mJ_per_K2_per_mol_of_atoms": 0.74, "density_g_per_cm3": 6.79, "volume_Å3_per_atom": 26.71, "magnetic_order": "none", "formation_energy_with_spin_orbit_eV_per_atom": -0.674, "band_gap_with_spin_orbit_eV": 0.0, "states_at_fermi_level_with_spin_orbit_per_eV_per_atom": 0.31, "dimensions_of_bonding": 3, "is_polar": false, "nearest_neighbours_Å": {"Ag–Sb": 2.73, "Li–Sb": 2.84, "Ba–Sb": 3.62}, "neighbours": {"Li": "4 Sb at 2.84 Å, 4 Ag at 3.37 Å and 4 Ba at 3.70 Å", "Ba": "8 Sb (4 at 3.62 and 4 at 3.86 Å), 6 Ag (4 at 3.67 and 2 at 3.70 Å) and 2 Li at 3.70 Å [1 more Sb at 4.36 Å]", "Ag1": "4 Sb at 2.84 Å, 4 Li at 3.37 Å and 4 Ba at 3.70 Å", "Ag2": "5 Sb (1 at 2.73 and 4 at 2.87 Å) and 4 Ba at 3.67 Å", "Sb1 and Sb2": "4 Ag at 2.87 Å, 4 Sb at 3.37 Å and 4 Ba at 3.86 Å [distorted cuboctahedron]", "Sb3": "3 Ag (1 at 2.73 and 2 at 2.84 Å), 2 Li at 2.84 Å and 4 Ba at 3.62 Å"}, "lowest_mixture_of_other_formulas": [{"formula": "BaAg2Sb2", "space_group": "C2/m", "share_of_atoms": 0.5, "formation_energy_eV_per_atom": -0.583, "structure_is_from": "our own calculations"}, {"formula": "LiBaAgSb2", "space_group": "I-4m2", "share_of_atoms": 0.5, "formation_energy_eV_per_atom": -0.772, "structure_is_from": "Alexandria"}], "energy_above_that_mixture_meV_per_atom": 5}, "structure": {"cell": {"a": 4.773, "c": 11.726}, "sites": [["Li", "1a", 0, 0, 0], ["Ba", "2g", 0, 0.5, 0.2414], ["Ag", "1b", 0.5, 0.5, 0], ["Ag", "2g", 0, 0.5, 0.6366], ["Sb", "1c", 0.5, 0.5, 0.5], ["Sb", "1d", 0, 0, 0.5], ["Sb", "2g", 0, 0.5, 0.8693]], "relaxed_in": "r²SCAN+rVV10", "before_relaxation": {"source": "a calculated one from the Alexandria database", "space_group": "P-4m2", "cell": {"a": 4.824, "c": 11.901}, "sites": [["Li", "1a", 0, 0, 0], ["Ba", "2g", 0, 0.5, 0.2402], ["Ag", "1b", 0.5, 0.5, 0], ["Ag", "2g", 0, 0.5, 0.6374], ["Sb", "1c", 0.5, 0.5, 0.5], ["Sb", "1d", 0, 0, 0.5], ["Sb", "2g", 0, 0.5, 0.8697]]}}, "notes_on_the_results": {"notes": ["No lower state came from starting with parallel spins."], "on_the_method": {"known_error": "On compounds with a large volume per atom in our tests, it missed measured formation enthalpies by 0.06 eV per atom and volumes by 1.7% on average. Its competing phases and elements may have used any of our builds. Put on one zero, their energies agreed within 0.13 meV per atom in nine of ten, but about one magnetic run in fifty ended in another state."}}, "run_times": {"relaxation_and_ground_state": ["The learned potential PET-MAD, first guess at the structure, which DFT may not use (10 atoms): 10 s on 4 vCPUs (AMD EPYC).", "r²SCAN+rVV10 single point, 5 runs (10 atoms): from 13 s (128 k-points, light settings) to 31 s (384 k-points) on 4 vCPUs (Intel Xeon), summing to 1.9 min.", "r²SCAN+rVV10 relaxation (10 atoms, 144 k-points, 5 steps): 9 s on 16 vCPUs (Intel Xeon).", "r²SCAN+rVV10 single point with band energies (10 atoms, 192 k-points, bands at 104 k-points): 29 s on 16 vCPUs (Intel Xeon).", "r²SCAN+rVV10 single point with density of states (10 atoms, 72 k-points, 576-point k-mesh for the density of states): 14 s on 16 vCPUs (Intel Xeon).", "r²SCAN+rVV10+SOC single point with density of states (10 atoms, 72 k-points, 576-point k-mesh for the density of states): 60 s on 16 vCPUs (Intel Xeon).", "Together these used 38 vCPU-minutes."]}}